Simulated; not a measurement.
{"formula": "YZnIn", "space_group": "Imm2", "property": "relaxed structure and formation energy", "method": {"name": "r²SCAN", "program": "dft", "known_error": "On alloys and other crystals with few anions or none in our tests, it missed measured formation enthalpies by 0.05 eV per atom and volumes by 1.5% on average. Its competing phases and elements may have used any of our builds. Put on one zero, their energies agreed within 0.13 meV per atom in nine of ten, but about one magnetic run in fifty ended in another state."}, "notes": ["A learned potential took the relaxation's first steps, and DFT finished it. No distortion of lower symmetry was looked for, except any that an order of spins or orbitals brings, so the crystal may be unstable against one.", "The hull is built from a list of measured and predicted phases of these elements, in the same method. Most of those were relaxed by a learned potential and then loosely by DFT, which in a few left the potential's cell as it was.", "In our tests the cohesive energies of 22 transition metals missed by 0.4 eV per atom on average, and a compound carries its elements' errors in proportion.", "The states at the Fermi level are averaged over about 0.1 eV.", "A label such as Y1 counts that element's sites, in the structure's order.", "The formation energy is relative to hcp Y (ferromagnetic in r²SCAN, unlike the real metal; the moments lower that metal by about 40 meV per Y atom), hcp Zn and tetragonal In."], "values": {"formation_energy_eV_per_atom": -0.549, "energy_above_hull_meV_per_atom": 44, "cohesive_energy_eV_per_atom": 3.21, "band_gap_eV": 0.0, "states_at_fermi_level_per_eV_per_atom": 0.46, "unenhanced_sommerfeld_coefficient_mJ_per_K2_per_mol_of_atoms": 1.08, "density_g_per_cm3": 6.56, "volume_Å3_per_atom": 22.69, "magnetic_order": "none", "dimensions_of_bonding": 3, "is_polar": true, "nearest_neighbours_Å": {"Zn–In": 2.71, "Y–Zn": 3.01}, "neighbours": {"Y1": "6 Zn (2 at 3.01 and 4 at 3.48 Å), 6 In (2 at 3.19 and 4 at 3.33 Å) and 2 Y at 3.64 Å", "Y2": "6 Zn (4 at 3.03 and 2 at 3.50 Å), 6 In (4 at 3.17 and 2 at 3.29 Å) and 2 Y at 3.64 Å", "Zn": "3 In (2 at 2.71 and 1 at 2.75 Å), 1 Zn at 2.94 Å and 6 Y (3 at 3.01 to 3.03 and 3 at 3.48 to 3.50 Å)", "In": "3 Zn (2 at 2.71 and 1 at 2.75 Å), 6 Y at 3.17 to 3.33 Å and 1 In at 3.27 Å"}, "lowest_mixture_of_other_formulas": [{"formula": "Y3Zn4In2", "space_group": "C2/m", "share_of_atoms": 0.538, "formation_energy_eV_per_atom": -0.513, "structure_is_from": "Alexandria"}, {"formula": "Y3In5", "space_group": "Pnma", "share_of_atoms": 0.342, "formation_energy_eV_per_atom": -0.621, "structure_is_from": "the Materials Project"}, {"formula": "Y3Zn11", "space_group": "Immm", "share_of_atoms": 0.12, "formation_energy_eV_per_atom": -0.381, "structure_is_from": "the Materials Project"}], "energy_above_that_mixture_meV_per_atom": -14}, "structure": {"cell": {"a": 4.62, "b": 7.274, "c": 8.103}, "sites": [["Y", "2a", 0, 0, 0], ["Y", "2b", 0, 0.5, 0.0152], ["Zn", "4d", 0, 0.2018, 0.6761], ["In", "4d", 0, 0.2249, 0.338]], "relaxed_in": "r²SCAN", "before_relaxation": {"source": "a calculated one from the Open Quantum Materials Database", "space_group": "Imm2", "cell": {"a": 4.664, "b": 7.239, "c": 8.155}, "sites": [["Y", "2a", 0, 0, 0], ["Y", "2b", 0, 0.5, 0.0088], ["Zn", "4d", 0, 0.205, 0.6726], ["In", "4d", 0, 0.2308, 0.336]]}}, "notes_on_the_results": {"notes": ["The crystal lies 44 meV per atom above another structure of this formula, one built by analogy with a form of ErZnGa, in space group P6_3mc. That structure has a formation energy of −0.593 eV per atom and 22.6 Å³ per atom, and is listed with 6 atoms in its primitive cell. On its own mesh of k-points, that structure's gap is zero in r²SCAN.", "Weak moments appear on a coarse mesh of k-points, but not on the finest."]}, "run_times": {"relaxation_and_ground_state": ["The learned potential PET-MAD, first guess at the structure, which DFT may not use (6 atoms): 8 s on 4 vCPUs (AMD EPYC).", "r²SCAN single point, 10 runs: from 12 s (6 atoms, 256 k-points, light settings) to 2.0 min (6 atoms, 648 k-points, spin-polarised) on 4 vCPUs (Intel Xeon), summing to 6.6 min.", "r²SCAN single point, 2 runs (12 atoms, 128 k-points, spin-polarised, light settings): 14 to 23 s each on 16 vCPUs (Intel Xeon).", "r²SCAN relaxation, 2 runs (6 atoms, spin-polarised): 40 s (288 k-points, 5 steps) and 70 s (648 k-points, 4 steps) on 16 vCPUs (Intel Xeon).", "r²SCAN single point with band energies (6 atoms, 360 k-points, bands at 249 k-points): 23 s on 16 vCPUs (Intel Xeon).", "Together these used 72 vCPU-minutes."]}}